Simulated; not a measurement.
{"formula": "NiGaRhO4", "space_group": "P4_122", "property": "effective masses", "method": {"name": "r²SCAN+U without spin–orbit coupling or phonons, as the bare bands' conductivity masses, averaged over each edge's carriers at 300 K", "program": "The DFT code and BoltzTraP2 26.3.1", "known_error": "We have no test on magnets, whose masses depend strongly on the functional and the U."}, "notes": ["A carrier's mass is the harmonic mean over directions.", "The distance to the next band is the least at one k-point, among the states within 0.1 eV of the edge.", "The moments are held in their order, which a real crystal may have lost at 300 K. Another order, even of nearly the same energy, can halve or double a heavy mass.", "These masses can depend strongly on the U, and with the same U two codes differed by a quarter in one of our tests. Real carriers in such a crystal may hop as small polarons, which are left out.", "The remaining notes are on the crystal's structure and ground state.", "In our tests on oxides of divalent Mn or Ni, the gap in r²SCAN with a U was mostly too narrow, by up to 1.8 eV.", "r²SCAN+U can choose the wrong magnetic order, or give one to a crystal that really has none."], "caution": "Some of these results are doubtful; see the notes after them.", "values": {"electron_mass_mₑ": 0.77, "electron_masses_by_direction_mₑ": {"in the ab plane": 0.57, "along c": 2.4}, "electron_density_of_states_mass_mₑ": 0.88, "effective_density_of_conduction_states_at_300_K_per_cm3": 2.1e+19, "distance_to_the_next_conduction_band_of_its_spin_eV": 0.07, "hole_mass_mₑ": 2.6, "hole_masses_by_direction_mₑ": {"in the ab plane": 2.5, "along c": 3.1}, "hole_density_of_states_mass_mₑ": 2.5, "effective_density_of_valence_states_at_300_K_per_cm3": 9.6e+19, "distance_to_the_next_valence_band_of_its_spin_eV": 0.06}, "structure": {"cell": {"a": 5.918, "c": 8.356}, "sites": [["Ni", "4a", 0, 0.2412, 0], ["Ga", "4c", 0.2519, 0.2519, 0.375], ["Rh", "4b", 0.5, 0.2446, 0], ["O", "8d", 0.0051, 0.2526, 0.7533], ["O", "8d", 0.2512, 0.4876, 0.9945]], "relaxed_in": "r²SCAN+U (U = 2.4 eV on Ni)", "starting_structure": "a calculated one from the Open Quantum Materials Database"}, "ground_state": {"method": "r²SCAN+U", "program": "dft", "energy_above_hull_meV_per_atom": 0, "magnetic_order": "antiferromagnetic"}, "notes_on_the_results": {"notes": ["The gap of these bands, 1.52 eV, is well under HSE06's, 3.04, but HSE06 can overstate the gaps of such compounds, so either may be the nearer.", "The magnetic cell is twice as large as the crystal's primitive cell. That folds the bands, so the next band can be the same one, brought from another wavevector."]}, "run_times": {"this_property": ["r²SCAN+U single point with band energies, 7 runs (56 atoms, 96 k-points, spin-polarised): from 89 s (bands at 18 k-points) to 7.5 min (bands at 160 k-points) on 16 vCPUs (AMD EPYC), summing to 39 min.", "BoltzTraP2, band interpolation and Boltzmann transport (56 atoms, 28 bands, 196 irreducible k-points): 6 s on 4 vCPUs (AMD EPYC).", "Together these used 10 vCPU-hours."]}}